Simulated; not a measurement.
{"formula": "CsSmCdSe3", "space_group": "Cmcm", "property": "Bader charges", "method": {"name": "r²SCAN+rVV10, with Bader's analysis of the density", "program": "our DFT code", "known_error": "In our tests on ten compounds of lanthanides with 4f in the core, our DFT code's charge on the lanthanide was 0.03 to 0.08 e higher than VASP's, and no other element's differed by more."}, "notes": ["A Bader charge is not an oxidation state: in a salt it's usually smaller, and in an alloy it also counts how the atoms share the space.", "Our own script averages the atoms' charges, and gives any maximum of the density on a bond between two like atoms of a non-metal or metalloid to those atoms.", "The remaining notes are on the crystal's structure and ground state.", "Sm is calculated as trivalent, with its 4f electrons held in the core, so their moment and levels are left out. Its PAW file is pslibrary's, regenerated with an added f projector that was set by agreement with VASP.", "Sm's empty 4f level may really lie below the conduction band, and narrow the gap.", "The gap in r²SCAN+rVV10 is usually too narrow, unless a real 4f level lies inside it."], "values": {"mean_charges_e": {"Cs": 0.81, "Sm": 1.88, "Cd": 0.65, "Se": -1.11}, "mean_basin_volumes_Å3": {"Cs": 38.2, "Sm": 18.6, "Cd": 20.2, "Se": 38.0}}, "structure": {"cell": {"a": 4.306, "b": 15.795, "c": 11.225}, "sites": [["Cs", "4c", 0, 0.2572, 0.25], ["Sm", "4a", 0, 0, 0], ["Cd", "4c", 0, 0.5419, 0.25], ["Se", "4c", 0, 0.9399, 0.25], ["Se", "8f", 0, 0.3771, 0.5483]], "relaxed_in": "r²SCAN+rVV10", "starting_structure": "a measured one from the Crystallography Open Database"}, "ground_state": {"method": "r²SCAN+rVV10", "program": "our DFT code", "energy_above_hull_meV_per_atom": 0, "magnetic_order_without_4f_moments": "none"}, "run_times": {"this_property": ["Our DFT code, r²SCAN+rVV10 single point with Bader charges (12 atoms, 120 k-points): 49 s on 4 vCPUs (AMD EPYC)."]}}